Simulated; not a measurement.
{"formula": "Ba2InO3Br", "space_group": "P4/nmm", "property": "phonon spectrum", "method": {"name": "harmonic phonons by finite displacements in r²SCAN", "program": "The DFT code for the forces and phonopy 4.13 for the interpolation, with our own scripts for the force constants and sums", "known_error": "In our tests of r²SCAN on insulators without moments, the highest optical frequency at Γ, without any longitudinal shift, was typically 1.3% from the measured one (91 crystals) and the entropy at 298 K 1.2% (62), with nine in ten within about 6 and 4%, but one soft polar mode was 30% too low."}, "notes": ["The force constants are from frozen waves at 8 distinct wavevectors, on a superlattice that is at least 12 Å across.", "The LO–TO splitting is from Born charges and ε∞ found by perturbation theory with r²SCAN.", "The optical frequencies at Γ are without the shift of the longitudinal modes.", "The sums over the modes are given whether or not the crystal survives to each temperature, and leave out anharmonicity and thermal expansion.", "An instability between the calculated wavevectors could be missed, as could a weak one to a uniform strain.", "The Debye temperature is that of a Debye spectrum with the same mean frequency, and can lie far from the usual one, which rests on the sound waves.", "The dispersion's lines are in the reciprocal axes of the conventional cell, and run from Γ up to the wave that doubles the primitive cell. A point with * is interpolated, which is least sure for the lowest branches, and can make a real mode imaginary. At ζ = 0 the longitudinal modes have their shift for that direction.", "The remaining notes are on the crystal's structure and ground state.", "The gap in r²SCAN is typically 20 to 30% too narrow, by our tests."], "values": {"has_imaginary_modes": false, "highest_frequency_cm-1": 619, "optical_frequencies_at_gamma_cm-1": [38, 38, 57, 57, 64, 64, 68, 71, 95, 95, 105, 105, 117, 126, 126, 130, 133, 134, 134, 153, 153, 153, 156, 175, 175, 210, 210, 247, 247, 247, 247, 325, 390, 512, 512, 512, 512, 554, 577], "highest_longitudinal_frequency_at_gamma_cm-1": 619, "frequencies_at_zone_boundary_cm-1": {"Z": [19, 19, 24, 29, 29, 55, 61, 61, 63, 63, 97, 98, 98, 101, 101, 116, 130, 130, 130, 130, 133, 138, 154, 154, 155, 163, 175, 175, 210, 210, 247, 247, 247, 247, 390, 391, 512, 512, 512, 512, 554, 619], "M": [47, 47, 62, 62, 80, 80, 83, 83, 90, 90, 91, 91, 97, 97, 111, 111, 134, 134, 136, 136, 148, 148, 158, 158, 159, 159, 235, 235, 239, 239, 256, 256, 267, 267, 319, 319, 375, 375, 506, 506, 616, 616], "A": [47, 47, 62, 62, 81, 81, 86, 86, 87, 87, 88, 88, 100, 100, 110, 110, 129, 129, 140, 140, 148, 148, 158, 158, 159, 159, 235, 235, 239, 239, 256, 256, 267, 267, 319, 319, 375, 375, 506, 506, 616, 616], "R": [58, 58, 66, 66, 75, 75, 84, 84, 89, 89, 98, 98, 104, 104, 120, 120, 121, 121, 131, 131, 153, 153, 170, 170, 181, 181, 215, 215, 250, 250, 268, 268, 302, 302, 340, 340, 497, 497, 512, 512, 581, 581], "X": [64, 64, 66, 66, 67, 67, 84, 84, 92, 92, 98, 98, 104, 104, 121, 121, 121, 121, 129, 129, 155, 155, 170, 170, 181, 181, 215, 215, 250, 250, 268, 268, 302, 302, 340, 340, 497, 497, 512, 512, 581, 581]}, "dispersion_cm-1": {"(ζ, 0, 0)": {"ζ = 0": [0, 0, 0, 38, 38, 57, 64, 64, 64, 68, 71, 95, 105, 105, 107, 117, 126, 130, 133, 134, 134, 145, 153, 153, 156, 167, 175, 175, 210, 211, 247, 247, 247, 325, 342, 390, 512, 512, 512, 554, 559, 577], "ζ = 1/4*": [42, 48, 52, 53, 65, 66, 71, 75, 75, 80, 96, 104, 105, 105, 113, 114, 121, 126, 126, 136, 140, 149, 154, 161, 170, 183, 189, 194, 230, 235, 255, 256, 297, 316, 333, 355, 497, 512, 512, 524, 572, 586], "ζ = 1/2": [64, 64, 66, 66, 67, 67, 84, 84, 92, 92, 98, 98, 104, 104, 121, 121, 121, 121, 129, 129, 155, 155, 170, 170, 181, 181, 215, 215, 250, 250, 268, 268, 302, 302, 340, 340, 497, 497, 512, 512, 581, 581]}, "(ζ, ζ, 0)": {"ζ = 0": [0, 0, 0, 38, 38, 57, 64, 64, 64, 68, 71, 95, 105, 105, 107, 117, 126, 130, 133, 134, 134, 145, 153, 153, 156, 167, 175, 175, 210, 211, 247, 247, 247, 325, 342, 390, 512, 512, 512, 554, 559, 577], "ζ = 1/4": [52, 60, 60, 61, 63, 64, 71, 72, 78, 88, 94, 94, 103, 113, 116, 119, 119, 129, 130, 139, 143, 146, 161, 168, 179, 191, 207, 215, 225, 226, 237, 243, 291, 319, 344, 359, 446, 446, 507, 521, 600, 605], "ζ = 1/2": [47, 47, 62, 62, 80, 80, 83, 83, 90, 90, 91, 91, 97, 97, 111, 111, 134, 134, 136, 136, 148, 148, 158, 158, 159, 159, 235, 235, 239, 239, 256, 256, 267, 267, 319, 319, 375, 375, 506, 506, 616, 616]}, "(0, 0, ζ)": {"ζ = 0": [0, 0, 0, 38, 38, 57, 57, 64, 64, 68, 87, 95, 95, 105, 105, 117, 126, 126, 133, 134, 134, 141, 153, 153, 153, 164, 175, 175, 210, 211, 247, 247, 247, 247, 390, 391, 512, 512, 512, 512, 554, 619], "ζ = 1/4*": [12, 12, 16, 34, 34, 59, 59, 62, 64, 64, 92, 96, 96, 103, 103, 116, 128, 128, 133, 133, 133, 140, 153, 153, 154, 163, 175, 175, 210, 211, 247, 247, 247, 247, 390, 391, 512, 512, 512, 512, 554, 619], "ζ = 1/2": [19, 19, 24, 29, 29, 55, 61, 61, 63, 63, 97, 98, 98, 101, 101, 116, 130, 130, 130, 130, 133, 138, 154, 154, 155, 163, 175, 175, 210, 210, 247, 247, 247, 247, 390, 391, 512, 512, 512, 512, 554, 619]}}, "density_of_states": {"bin_width_cm-1": 40, "percent_of_modes": [1, 18, 20, 16, 9, 7, 6, 4, 4, 2, 1, 1, 6, 1, 3, 2]}, "mean_frequency_cm-1": 205, "mean_frequency_by_element_cm-1": {"Ba": 100, "In": 174, "O": 320, "Br": 100}, "debye_temperature_of_the_mean_frequency_K": 393, "widest_gap_cm-1": 0, "zero_point_energy_meV_per_atom": 38.1, "vibrational_free_energy_meV_per_atom": {"50 K": 37, "100 K": 33, "200 K": 14, "298 K": -16, "600 K": -147, "1000 K": -379}, "vibrational_entropy_J_per_K_mol_atoms": {"50 K": 4.3, "100 K": 12.1, "200 K": 24.4, "298 K": 32.9, "600 K": 49.3, "1000 K": 61.8}, "isochoric_heat_capacity_J_per_K_mol_atoms": {"50 K": 7.9, "100 K": 14.7, "200 K": 20.3, "298 K": 22.4, "600 K": 24.2, "1000 K": 24.7}, "isochoric_specific_heat_at_298_K_J_per_g_K": 0.303, "mean_on_site_force_constant_N_per_m": {"Ba": 98, "In": 265, "O": 120, "Br": 51}, "rms_displacement_along_one_axis_at_298_K_Å": {"Ba": 0.096, "In": 0.075, "O": 0.119, "Br": 0.113}, "rms_displacement_along_one_axis_at_0_K_Å": {"Ba": 0.038, "In": 0.033, "O": 0.068, "Br": 0.048}, "rms_displacement_by_axis_at_298_K_Å": {"Ba": {"c": 0.093, "perpendicular to c": 0.097}, "In": {"c": 0.086, "perpendicular to c": 0.069}, "O": {"c": 0.116, "perpendicular to c": 0.121}, "Br": {"c": 0.127, "perpendicular to c": 0.106}}}, "structure": {"origin_choice": 2, "cell": {"a": 4.26, "c": 15.612}, "sites": [["Ba", "2c", 0.25, 0.25, 0.0912], ["Ba", "2c", 0.25, 0.25, 0.3374], ["In", "2c", 0.25, 0.25, 0.7947], ["O", "2c", 0.25, 0.25, 0.9284], ["O", "4f", 0.75, 0.25, 0.2277], ["Br", "2c", 0.25, 0.25, 0.5779]], "relaxed_in": "r²SCAN", "starting_structure": "a calculated one from the Materials Project"}, "ground_state": {"method": "r²SCAN", "program": "dft", "energy_above_hull_meV_per_atom": 0, "magnetic_order": "none"}, "notes_on_the_results": {"notes": ["The zone's boundary is listed only where a wave doubles the cell. The softest mode there has 58% of its kinetic energy on Ba and 24% on In, and moves the atoms mostly perpendicular to c. Ba moves furthest.", "The spectrum has no gap wider than 6 cm⁻¹."]}, "run_times": {"this_property": ["r²SCAN single point (14 atoms, 128 k-points): 22 s on 4 vCPUs (AMD EPYC).", "r²SCAN single point, 26 runs: from 9 s (14 atoms, 128 k-points) to 40 s (28 atoms, 64 k-points) on 16 vCPUs (AMD EPYC), summing to 10 min.", "r²SCAN single point, 28 runs: from 15 s (28 atoms, 64 k-points) to 94 s (56 atoms, 32 k-points) on 16 vCPUs, summing to 20 min.", "r²SCAN DFPT permittivity and Born charges with their ground state (14 atoms, 50 k-points, further k-points of its own for the field's response): 19 s on 16 vCPUs (AMD EPYC).", "phonopy, phonon spectrum and thermal properties from given force constants (14 atoms): 3 s on 4 vCPUs (AMD EPYC).", "phonopy, phonon density of states from given force constants (14 atoms): 2 s on 4 vCPUs (AMD EPYC).", "phonopy, phonon dispersion from given force constants (14 atoms): 2 s on 4 vCPUs (AMD EPYC).", "Together these used 8.2 vCPU-hours."]}}